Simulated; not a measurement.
{"formula": "BaCaHgBi2", "space_group": "Cmc2_1", "property": "relaxed structure and formation energy", "method": {"name": "r²SCAN+rVV10", "program": "dft"}, "notes": ["A learned potential took the relaxation's first steps, and DFT finished it. No distortion of lower symmetry was looked for, except any that an order of spins or orbitals brings, so the crystal may be unstable against one.", "The values with spin–orbit coupling rest on a further run, with no atom moved. All the others leave it out.", "The hull is built from a list of measured and predicted phases of these elements, in the same method. Most of those were relaxed by a learned potential and then loosely by DFT, which in a few left the potential's cell as it was.", "Without spin–orbit coupling, which lowers free atoms of Tl, Pb, Bi and Po, the cohesive energy is too high.", "A label such as Bi1 counts that element's sites, in the structure's order.", "Our list of phases has no other structure of this formula, so none was compared."], "caution": "Some of these results are doubtful; see the notes after them.", "structure": {"cell": {"a": 4.827, "b": 18.833, "c": 7.511}, "sites": [["Ba", "4a", 0, 0.1985, 0], ["Ca", "4a", 0, 0.0146, 0.3159], ["Hg", "4a", 0, 0.4033, 0.1576], ["Bi", "4a", 0, 0.1657, 0.5161], ["Bi", "4a", 0, 0.4378, 0.5475]], "relaxed_in": "r²SCAN+rVV10", "before_relaxation": {"source": "a calculated one from the Open Quantum Materials Database", "space_group": "Cmc2_1", "cell": {"a": 4.876, "b": 19.055, "c": 7.566}, "sites": [["Ba", "4a", 0, 0.1981, 0], ["Ca", "4a", 0, 0.0151, 0.318], ["Hg", "4a", 0, 0.4042, 0.1544], ["Bi", "4a", 0, 0.1664, 0.5141], ["Bi", "4a", 0, 0.4373, 0.5483]]}}, "values": {"formation_energy_eV_per_atom": -0.874, "energy_above_hull_meV_per_atom": 0, "cohesive_energy_eV_per_atom": 2.93, "band_gap_eV": 0.0, "states_at_fermi_level_per_eV_per_atom": 0.003, "unenhanced_sommerfeld_coefficient_mJ_per_K2_per_mol_of_atoms": 0.006, "density_g_per_cm3": 7.74, "volume_Å3_per_atom": 34.14, "magnetic_order": "none", "formation_energy_with_spin_orbit_eV_per_atom": -0.88, "band_gap_with_spin_orbit_eV": 0.0, "states_at_fermi_level_with_spin_orbit_per_eV_per_atom": 0.03, "dimensions_of_bonding": 3, "is_polar": true, "nearest_neighbours_Å": {"Hg–Bi": 2.94, "Ca–Bi": 3.22, "Ba–Bi": 3.52}, "neighbours": {"Ba": "6 Bi at 3.52 to 3.93 Å and 3 Hg (2 at 4.01 and 1 at 4.03 Å)", "Ca": "5 Bi (1 at 3.22, 2 at 3.27 and 2 at 3.31 Å), 4 Hg (2 at 3.41 and 2 at 3.85 Å) and 2 Ca at 3.80 Å", "Hg": "4 Bi (2 at 2.94, 1 at 3.00 and 1 at 3.11 Å), 4 Ca (2 at 3.41 and 2 at 3.85 Å) and 3 Ba (2 at 4.01 and 1 at 4.03 Å)", "Bi1": "2 Hg at 2.94 Å, 1 Ca at 3.22 Å and 4 Ba (2 at 3.52, 1 at 3.69 and 1 at 3.93 Å)", "Bi2": "2 Hg at 3.00 and 3.11 Å, 4 Ca (2 at 3.27 and 2 at 3.31 Å) and 2 Ba at 3.54 Å"}, "lowest_mixture_of_other_formulas": [{"formula": "Ba2Hg3Bi2", "space_group": "C2/m", "share_of_atoms": 0.467, "formation_energy_eV_per_atom": -0.692, "structure_is_from": "Alexandria"}, {"formula": "Ca11Bi10", "space_group": "I4/mmm", "share_of_atoms": 0.332, "formation_energy_eV_per_atom": -0.98, "structure_is_from": "the Materials Project"}, {"formula": "Ba2Bi3", "space_group": "Immm", "share_of_atoms": 0.123, "formation_energy_eV_per_atom": -0.952, "structure_is_from": "the Materials Project"}, {"formula": "Ba2Ca3Bi4", "space_group": "P2_1/c", "share_of_atoms": 0.079, "formation_energy_eV_per_atom": -1.124, "structure_is_from": "Alexandria"}], "energy_above_that_mixture_meV_per_atom": -21}, "notes_on_the_results": {"notes": ["The states at the Fermi level are averaged over about 0.1 eV. The mesh of k-points doesn't resolve so few, so they and the Sommerfeld coefficient are only rough.", "The formation energy is relative to bcc Ba, fcc Ca, solid Hg and rhombohedral Bi.", "The relaxed crystal is itself among the listed phases, one from OQMD.", "No moments survive from a start with parallel spins.", "Any gap is under 0.05 eV, as the valence and conduction bands touch or nearly do. They are at most 0.01 eV apart.", "With spin–orbit coupling it has no gap, as the valence and conduction bands overlap by at least 0.10 eV.", "Its bands, in r²SCAN+rVV10, touch or overlap only slightly, and that functional can close a real gap."], "on_the_method": {"known_error": "On compounds with a large volume per atom in our tests, it missed measured formation enthalpies by 0.06 eV per atom and volumes by 1.7% on average. Its competing phases and elements may have used any of our builds. Put on one zero, their energies agreed within 0.13 meV per atom in nine of ten, but about one magnetic run in fifty ended in another state."}}, "run_times": {"relaxation_and_ground_state": ["The learned potential PET-MAD, first guess at the structure, which DFT may not use (10 atoms): 10 s on 4 vCPUs (Intel Xeon).", "r²SCAN+rVV10 single point, 2 runs (10 atoms): 32 s (36 k-points, spin-polarised) and 42 s (135 k-points, light settings) on 4 vCPUs (Intel Xeon).", "r²SCAN+rVV10 single point, 2 runs (10 atoms): 13 s (320 k-points) and 21 s (135 k-points, spin-polarised, light settings) on 16 vCPUs (Intel Xeon).", "r²SCAN+rVV10 relaxation (10 atoms, 135 k-points, 8 steps): 21 s on 16 vCPUs (Intel Xeon).", "r²SCAN+rVV10 single point with band energies, 2 runs (10 atoms, 160 k-points): 20 s (bands at 418 k-points) and 44 s (bands at 152 k-points) on 16 vCPUs.", "r²SCAN+rVV10 single point with band energies, 2 runs (10 atoms, 160 k-points): 42 s (bands at 4 k-points) and 43 s (bands at 7 k-points) on 4 vCPUs (Intel Xeon).", "r²SCAN+rVV10 single point with density of states (10 atoms, 48 k-points, 384-point k-mesh for the density of states): 25 s on 16 vCPUs (Intel Xeon).", "r²SCAN+rVV10+SOC single point with density of states (10 atoms, 48 k-points, 384-point k-mesh for the density of states): 56 s on 16 vCPUs (Intel Xeon).", "r²SCAN+rVV10+SOC single point with band energies (10 atoms, 48 k-points, bands at 10 k-points): 44 s on 16 vCPUs (Intel Xeon).", "Together these used 76 vCPU-minutes."]}}